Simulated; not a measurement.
{"formula": "Pt7Ge2B2", "space_group": "Cmmm", "property": "orbital make-up of the electronic states", "method": {"name": "r²SCAN, with Löwdin's projections of the states", "program": "our DFT code", "known_error": "In our tests on 61 crystals, our DFT code and VASP agreed within 0.05 eV on a centre and 1 point on a share nine times in ten, but another choice of orbitals often changes a share by 10 to 60% of itself, and typically moves a centre by 0.1 eV, or by 0.3 for an early metal's d and 0.7 for a metal's p."}, "notes": ["Our DFT code projects the states on free atoms' orbitals, made orthogonal by Löwdin's method, and our own script averages over energy, so counts and shares are approximate.", "A shell's centre is the mean energy of the middle 80% of its filled states, over all its element's atoms, and its marks are the means around their 10% and 90% points. Its count includes its share of the bonds, so a formally empty shell has one too.", "Energies are from the Fermi level, and states are counted down to −12 eV, or −17 for Ge 4s, Ge 4p and B 2p. A shell may have gaps between its marks, so its centre is a mean and needn't be a level. Weight in a distant band can pull a mark far out, and the centre too.", "Densities of states are of both spins, and are converged to about 5%, except beside narrow peaks and in dips. Those at the Fermi level are averaged over about 0.1 eV, so beside a steep edge they take in its tail.", "The rest of the states lies in shells that aren't named, such as most elements' outer s, or in no orbital, as between the atoms. Most metals' empty p shells aren't projected on, so their neighbours' counts and shares take in part of that weight.", "These states are calculated without spin–orbit coupling, which would split Pt 5d."], "structure": {"cell": {"a": 7.377, "b": 7.98, "c": 5.459}, "sites": [["Pt", "2a", 0, 0, 0], ["Pt", "4l", 0, 0.5, 0.2512], ["Pt", "8m", 0.25, 0.25, 0.2414], ["Ge", "4h", 0.1753, 0, 0.5], ["B", "4i", 0, 0.2867, 0]], "relaxed_in": "r²SCAN", "starting_structure": "a calculated one from the Alexandria database"}, "values": {"filled_shells": {"Pt 5d": {"electrons_per_atom": 8.9, "centre_eV": -3.85, "lower_mark_eV": -6.7, "upper_mark_eV": -1.5}, "Ge 4s": {"electrons_per_atom": 1.5, "centre_eV": -9.42, "lower_mark_eV": -11.7, "upper_mark_eV": -2.2}, "Ge 4p": {"electrons_per_atom": 2.7, "centre_eV": -4.79, "lower_mark_eV": -8.0, "upper_mark_eV": -1.1}, "B 2p": {"electrons_per_atom": 2.5, "centre_eV": -5.52, "lower_mark_eV": -7.5, "upper_mark_eV": -1.6}}, "states_at_the_fermi_level_per_eV_per_atom": 0.21, "mean_states_per_eV_per_atom_in_ranges_from_the_fermi_level": {"−1.5 to 0 eV": 0.49, "−0.3 to 0 eV": 0.24, "0 to 0.3 eV": 0.19, "0 to 1.5 eV": 0.3}, "shares_at_the_fermi_level_percent": {"Pt 5d": 53, "Ge 4p": 16, "B 2p": 12, "Ge 4s": 4, "the rest": 15}, "states_at_the_fermi_level_per_eV_per_atom_of_its_element": {"Pt 5d": 0.18, "Ge 4s": 0.043, "Ge 4p": 0.19, "B 2p": 0.14}}, "ground_state": {"method": "r²SCAN", "program": "our DFT code", "energy_above_hull_meV_per_atom": 75, "magnetic_order": "none"}, "notes_on_the_results": {"notes": ["Within 1.5 eV of the Fermi level the density of states, per eV and atom and averaged over about 0.1 eV, is highest (0.87) at −1.35 eV. Within 1.5 eV of the Fermi level it is lowest (0.15) at +0.30 eV."]}, "run_times": {"this_property": ["Our DFT code, r²SCAN single point with density of states (11 atoms, 7×7×7 k-mesh, 12×12×12 k-mesh for the density of states): 27 s on 16 vCPUs (AMD EPYC)."]}}